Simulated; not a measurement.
{"formula": "Ag2CdSiS4", "space_group": "I-42m", "property": "refractive index and optical absorption", "method": {"name": "r²SCAN by independent particles, moved to HSE06's gap, without excitons, local fields, phonons or spin–orbit coupling", "program": "dft", "known_error": "In our tests on 54 crystals with direct gaps over 1.2 eV, it missed the refractive index measured below the gap by 3% on average, while Abbe numbers were about a quarter too high, and absorption near the edge was often only half the measured."}, "notes": ["The onsets share the error of HSE06's gap. In our tests on 80 compounds of Cu or Ag, HSE06 missed the measured gap by 0.35 eV on average, and was usually too narrow.", "The remaining notes are on the crystal's structure and ground state.", "r²SCAN puts Cu's and Ag's filled d levels too high, so such a compound's gap is typically 0.6 to 1.1 eV too narrow, and can close."], "caution": "The crystal's structure or ground state is in some doubt; see the notes after the results.", "values": {"refractive_index_at_long_wavelengths": 2.37, "electronic_permittivity": 5.61, "refractive_index_at_589_nm": 2.52, "refractive_index_at_589_nm_by_polarisation": {"across c": 2.52, "along c": 2.54}, "birefringence_at_long_wavelengths": 0.041, "birefringence_at_589_nm": 0.021, "abbe_number": null, "onset_of_direct_absorption_at_1_per_μm_eV": 2.31, "onset_above_band_gap_eV": 0.21, "onset_of_direct_absorption_at_10_per_μm_eV": 3.63, "direct_absorption_at_589_nm_per_μm": 0, "efficiency_of_an_ideal_solar_cell_0.5_μm_thick_by_direct_absorption_percent": 13.7}, "structure": {"cell": {"a": 5.548, "c": 11.576}, "sites": [["Ag", "4d", 0, 0.5, 0.25], ["Cd", "2a", 0, 0, 0], ["Si", "2b", 0, 0, 0.5], ["S", "8i", 0.2173, 0.2173, 0.3884]], "relaxed_in": "r²SCAN", "starting_structure": "a calculated one, made by putting other elements into a structure from the Materials Project or the Crystallography Open Database and relaxing it with the learned potential PET-OMat"}, "ground_state": {"method": "r²SCAN", "program": "dft", "energy_above_hull_meV_per_atom": 14, "magnetic_order": "none"}, "notes_on_the_results": {"notes": ["Every transition is moved up by 0.69 eV, which makes the least direct gap 2.25 eV, as in HSE06. The band gap in HSE06 is 2.10 eV, and without phonons nothing is absorbed between the two.", "The transition across r²SCAN's least direct gap, at Γ, is allowed: its Kane energy 2|p|²/m is 2.66 eV, as a mean over polarisations (4.0 across c and 0.00 along c). That is summed over the 2 transitions within about 0.03 eV of the lowest.", "Some polarisation reaches 1 per μm at 2.28 eV, and at 2.75 eV all of them do, a spread of 0.47 eV. By axis, it is first reached at 2.28 eV across c and 2.75 eV along c.", "Up to 9 eV, the mean ε₂, smoothed, has peaks of 6.5 at 5.2 eV, 9.1 at 5.9 eV and 7.5 at 8.0 eV.", "The mean index rises by 0.1203 from 656 to 486 nm, for an Abbe number of 12.7, which doesn't count, since the crystal absorbs at or near those wavelengths.", "Sunlight (AM1.5G) offers 12.4 mA/cm² above the band gap of 2.10 eV, of which a film 500 nm thick on a mirror, with no reflection at its front, absorbs 8.3 by direct transitions. With only the radiative loss of a perfect absorber with that gap, a film's efficiency would be 13.7%.", "The remaining notes are on the crystal's structure and ground state.", "The crystal lies 14 meV per atom above another structure of this formula, one built by analogy with a form of Li₂CdSiS₄, in space group Pmn2_1."]}, "run_times": {"this_property": ["HSE06 single point with band energies (8 atoms, 75 k-points, bands at 3 k-points): 21 s on 16 vCPUs (AMD EPYC).", "r²SCAN single point with independent-particle optics, 2 runs (8 atoms, 5×5×5 k-mesh): 12 s (1 k-point for the optics, 14 empty bands) and 79 s (34 empty bands) on 4 vCPUs (AMD EPYC).", "Together these used 12 vCPU-minutes."]}}